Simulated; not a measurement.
{"series": "Capture at the levels of Mg_Hf–Y_Hf in Hf₀.₅Zr₀.₅O₂ in hafnia's polar orthorhombic form, with Hf and Zr in alternate (001) planes", "what_changes": "the charge", "about": "These values are gathered from the members' own records, and the series may have further members that aren't given here. A pair of members is compared in the methods that have both. The methods disagree on it if two put it in opposite orders, each by more than any stated margin, and it's otherwise too close to tell if one is within that margin. Signs are counted likewise. A percentage is null where the mean size is within the margin. Agreement between methods doesn't show that they're right.", "quantities": [{"quantity": "the level above the valence band, in eV", "methods_and_checks": ["DFT, in supercells of 120 to 224 sites, with the screened hybrid HSE06, r²SCAN with 1/ε∞ of exact exchange (DD-r²SCAN), the middle-range hybrid HISS and plain r²SCAN. Each has its own band edges and its own curves, along the line between the two charges' minima. A small v is a vacancy. HSE06's levels passed their lab check, missing 55 measured ones, mostly in Si, Ge and GaN, by 0.13 eV on average (10% of the gap), while HISS's and r²SCAN's failed it. HSE06's differences within a host missed by 0.14 eV, nearly their own mean size, its only three in oxides were about 0.4 eV too shallow, and no gate oxide or silicon nitride was checked."], "members": [{"member": "(+1/0)", "note": "Its own record has further notes. It's outside the gap in r²SCAN. The search for starts, in HSE06 or r²SCAN, met a state well under its own lowest Mg_Hf–Y_Hf(+1), at this charge or another, in which the host had rearranged further or another defect had formed. That state wasn't taken as a start. The search for starts, in HSE06 or r²SCAN, met a state well under its own lowest Mg_Hf–Y_Hf(0), at this charge or another, in which the host had rearranged further or another defect had formed. That state wasn't taken as a start.", "HSE06": 0.66, "DD-r²SCAN": 0.95, "HISS": 1.09, "r²SCAN": -0.1}, {"member": "(0/-1)", "note": "Its own record has further notes. The search for starts, in HSE06 or r²SCAN, met a state well under its own lowest Mg_Hf–Y_Hf(0), at this charge or another, in which the host had rearranged further or another defect had formed. That state wasn't taken as a start.", "HSE06": 0.92, "DD-r²SCAN": 1.28, "HISS": 1.37, "r²SCAN": 0.25}, {"member": "(-1/-2)", "note": "-2 is never the stable charge. Its own record has further notes.", "HISS": 2.38, "r²SCAN": 0.88}, {"member": "(-2/-3)", "note": "-2 is never the stable charge. Its own record has further notes.", "HSE06": 1.39, "DD-r²SCAN": 1.84, "HISS": 2.01, "r²SCAN": 0.71}]}, {"quantity": "the mean of the two charges' relaxation energies, in eV", "methods_and_checks": ["DFT, in supercells of 120 to 224 sites, with the screened hybrid HSE06, r²SCAN with 1/ε∞ of exact exchange (DD-r²SCAN), the middle-range hybrid HISS and plain r²SCAN. Each has its own band edges and its own curves, along the line between the two charges' minima. A small v is a vacancy. These missed their lab check: 20 in HSE06, mostly in GaN, were too large by 0.17 eV on average (53% of their mean), as an offset and not a factor, though changes within a host were good to 28%."], "members": [{"member": "(+1/0)", "note": "Its own record has further notes. HSE06's, DD-r²SCAN's, HISS's and r²SCAN's rest on an extended curve.", "HSE06": 1.54, "DD-r²SCAN": 1.61, "HISS": 1.76}, {"member": "(0/-1)", "note": "Its own record has further notes. HSE06's and r²SCAN's rest on an extended curve.", "HSE06": 1.55, "DD-r²SCAN": 1.56, "HISS": 1.68}, {"member": "(-1/-2)", "note": "-2 is never the stable charge. Its own record has further notes. HSE06's, HISS's and r²SCAN's rest on an extended curve. In r²SCAN the relaxation energy of Mg_Hf–Y_Hf(-1) is from a calculated point that the curves leave out, where the carrier has partly spread.", "HSE06": 3.54, "DD-r²SCAN": 3.6, "HISS": 4.27}, {"member": "(-2/-3)", "note": "-2 is never the stable charge. Its own record has further notes. r²SCAN's rests on an extended curve.", "HSE06": 1.31, "DD-r²SCAN": 1.41, "HISS": 1.55, "r²SCAN": 1.11}]}, {"quantity": "the classical barrier to capturing an electron, in eV, where the level is in the gap and the curves give one under 2.5", "methods_and_checks": ["DFT, in supercells of 120 to 224 sites, with the screened hybrid HSE06, r²SCAN with 1/ε∞ of exact exchange (DD-r²SCAN), the middle-range hybrid HISS and plain r²SCAN. Each has its own band edges and its own curves, along the line between the two charges' minima. A small v is a vacancy. These missed their lab check: half of 16 in HSE06 were 0.12 to 2.3 eV where the measured activation energy is under 0.09, so a high one doesn't show that the real capture is slow."], "members": [{"member": "(+1/0)", "note": "Its own record has further notes. HSE06's is over 2.5. DD-r²SCAN's and HISS's rest on an extended curve."}, {"member": "(0/-1)", "note": "Its own record has further notes."}, {"member": "(-1/-2)", "note": "-2 is never the stable charge. Its own record has further notes. HSE06's, DD-r²SCAN's, HISS's and r²SCAN's rest on an extended curve.", "HSE06": 0.02, "DD-r²SCAN": 0.0, "HISS": 0.04, "r²SCAN": 0.01}, {"member": "(-2/-3)", "note": "-2 is never the stable charge. Its own record has further notes."}]}, {"quantity": "the classical barrier to capturing a hole, in eV, where the level is in the gap and the curves give one under 2.5", "methods_and_checks": ["DFT, in supercells of 120 to 224 sites, with the screened hybrid HSE06, r²SCAN with 1/ε∞ of exact exchange (DD-r²SCAN), the middle-range hybrid HISS and plain r²SCAN. Each has its own band edges and its own curves, along the line between the two charges' minima. A small v is a vacancy. These missed their lab check: half of 16 in HSE06 were 0.12 to 2.3 eV where the measured activation energy is under 0.09, so a high one doesn't show that the real capture is slow."], "members": [{"member": "(+1/0)", "note": "Its own record has further notes. HSE06's and DD-r²SCAN's rest on an extended curve.", "DD-r²SCAN": 0.06, "HISS": 0.06}, {"member": "(0/-1)", "note": "Its own record has further notes. HSE06's, DD-r²SCAN's, HISS's and r²SCAN's rest on an extended curve.", "HSE06": 0.04, "DD-r²SCAN": 0.01, "HISS": 0.03}, {"member": "(-1/-2)", "note": "-2 is never the stable charge. Its own record has further notes. r²SCAN's rests on an extended curve."}, {"member": "(-2/-3)", "note": "-2 is never the stable charge. Its own record has further notes. HSE06's, DD-r²SCAN's, HISS's and r²SCAN's rest on an extended curve.", "HSE06": 0.0, "DD-r²SCAN": 0.04, "HISS": 0.04, "r²SCAN": 0.02}]}]}